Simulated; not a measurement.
{"formula": "Cu2V2O7", "space_group": "Fdd2", "property": "piezoelectric response", "method": {"name": "PBEsol+U (U = 7 eV on Cu and 2.4 eV on V), from the Berry phases and stresses of strained cells, the Born charges and the vibrations at Γ, at 0 K, in its magnetic order", "program": "dft", "known_error": "In our tests of r²SCAN on three crystals like wurtzite, d₃₃ was 2 to 20% from the measured one, and a soft crystal's coefficients, or those whose electrons' and atoms' parts largely cancel, can be much further off; none of those tests was in PBEsol+U."}, "notes": ["The coefficients are the independent ones of one domain, in Voigt's notation, with x along a and y in the plane of a and b. e is for a held strain, and d for a free crystal.", "The remaining notes are on the crystal's structure and ground state.", "A real form can lie above another if it is made at high pressure or temperature. DFT can also misrank two forms, as r²SCAN puts rutile above anatase, and hcp Co above bcc.", "r²SCAN can choose the wrong magnetic order, or give one to a crystal that really has none."], "caution": "The crystal's structure or ground state is in some doubt; see the notes after the results.", "values": {"largest_longitudinal_e_C_per_m2": 0.51, "largest_longitudinal_d_pC_per_N": 6.7, "largest_shear_d_pC_per_N": 27.0, "size_of_hydrostatic_d_pC_per_N": 2.6, "largest_longitudinal_g_mV_m_per_N": 63.4, "largest_thickness_coupling_k2_percent": 1.2, "largest_shear_thickness_coupling_k2_percent": 0.8, "largest_clamped_film_e31f_C_per_m2": 0.44, "largest_harvesting_figure_GPa": 1.7, "e_C_per_m2": {"e15": 0.22, "e24": 0.08, "e31": 0.13, "e32": 0.63, "e33": 0.51}, "d_pC_per_N": {"d15": 6.4, "d24": 2.3, "d31": -13.6, "d32": 13.4, "d33": 2.8}, "elastic_constants_GPa": {"C11": 65.1, "C12": 59.6, "C13": 77.2, "C22": 91.9, "C23": 74.4, "C33": 203, "C44": 35.9, "C55": 34.7, "C66": 41.4}}, "structure": {"cell": {"a": 8.592, "b": 20.521, "c": 6.371}, "sites": [["Cu", "16b", 0.1185, 0.0851, 0], ["V", "16b", 0.0957, 0.3002, 0.7309], ["O", "8a", 0, 0, 0.3986], ["O", "16b", 0.0563, 0.248, 0.2714], ["O", "16b", 0.0586, 0.3563, 0.5279], ["O", "16b", 0.0988, 0.0883, 0.7035]], "relaxed_in": "r²SCAN", "starting_structure": "a measured one from the Crystallography Open Database"}, "ground_state": {"method": "r²SCAN", "program": "dft", "energy_above_hull_meV_per_atom": 8, "magnetic_order": "antiferromagnetic"}, "notes_on_the_results": {"notes": ["Perturbation theory here doesn't take r²SCAN with spin, so the crystal was relaxed again in PBEsol+U, with a U of 7 eV on Cu and 2.4 eV on V. These results are for that crystal, and the structure that is given is the one from which it began. The new cell is 1.0% larger, and its gap on the k-mesh is 1.85 eV. Part of any difference from a crystal whose values are in another functional is then the functional's.", "The longitudinal e is largest in size along c, at +0.51 C/m². Of that, +0.06 comes from the electrons with the atoms held, and +0.45 from the atoms' shifts, to which the vibration at 853 cm⁻¹ (72% O and 27% V, by kinetic energy) gives +0.33.", "A plate's most nearly longitudinal thickness vibration has a coupling k² of up to 1.2%, with the plate's normal along (x, y, z) = (0.00, 0.61, 0.80). Along it, the static permittivity with the cell held is 12.0, and the stiffness against stretching is 162 GPa. A shear thickness vibration's k² is up to 0.8%, with the normal along a.", "In a film that its substrate holds in the plane, the transverse coefficient e₃₁,f, which is the charge on its faces for a stretch in the plane, is up to 0.44 C/m² in size, with the film's normal along c. The harvesting figure e₃₁,f²/ε is up to 1.7 GPa, with the normal along c, where the film's relative permittivity is 12.9.", "In size, the largest longitudinal d is 6.7 pC/N, along (x, y, z) = (0.00, 0.77, 0.64). The largest voltage coefficient g of a plate with electrodes on its faces, which is d over the free crystal's permittivity, both along its normal, is 63.4 mV m/N, along (x, y, z) = (0.00, 0.80, 0.59). The largest shear coefficient of any cut is 27.0 pC/N in size, with the field along c, and the shear in the plane normal to the field. The hydrostatic coefficient, which is the polarisation that an equal pressure on all sides gives, is 2.6 pC/N in size. For a field along the polar axis, in whichever sense gives the larger result, the least of the three principal strain coefficients is −13.4 pC/N.", "The remaining notes are on the crystal's structure and ground state.", "The crystal lies 8 meV per atom above another structure of this formula, a measured one (COD 9009357) in space group C2/c.", "Without a U, the gap in r²SCAN of a compound with moments on an open d shell can be several times too narrow."]}, "run_times": {"this_property": ["PBEsol+U single point, 4 runs (22 atoms, spin-polarised): from 10 s (25 k-points, light settings) to 89 s (48 k-points) on 4 vCPUs, summing to 2.3 min.", "PBEsol+U single point (22 atoms, 135 k-points, spin-polarised): 46 s on 16 vCPUs (AMD EPYC).", "PBEsol+U search for the lowest filling of the orbitals, 2 runs (22 atoms, 9 k-points, spin-polarised, light settings): 7 to 13 s each on 4 vCPUs (AMD EPYC).", "PBEsol+U relaxation (22 atoms, 48 k-points, spin-polarised, 8 steps): 71 s on 16 vCPUs (AMD EPYC).", "PBEsol+U single point with band energies, 2 runs (22 atoms, 135 k-points, spin-polarised): 26 s (bands at 15 k-points) and 44 s (bands at 90 k-points) on 16 vCPUs (AMD EPYC).", "PBEsol+U DFPT Γ-point phonons, permittivity and Born charges with their ground state (22 atoms, 75 k-points, 144-point k-mesh for the field's response in a reduced basis, spin-polarised): 80 min on 16 vCPUs (Intel Xeon).", "PBEsol+U single point with Berry-phase polarisation, 7 runs (22 atoms, 6×6×6 k-mesh, spin-polarised): 3.5 to 5.1 min each on 16 vCPUs (AMD EPYC), summing to 29 min.", "Together these used 30 vCPU-hours."]}}